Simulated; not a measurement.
{"formula": "Ag2PbGeS4", "space_group": "Ama2", "property": "surface energy and band edges", "of": {"face": "(1 0 0)", "termination": "half a plane of Pb, with S at 0.70 Å beneath it as cut"}, "method": {"name": "r²SCAN on a slab", "program": "dft"}, "notes": ["The cut leaves half of one plane on each side, and a face that ends in a whole plane can have very different values.", "The slab is bare and stoichiometric. A learned potential (PET-OMat) chose its cut and starting positions, from which r²SCAN relaxed it, with its middle held.", "The values leave out spin–orbit coupling.", "The remaining notes are on the crystal's structure and ground state.", "r²SCAN puts Cu's and Ag's filled d levels too high, so such a compound's gap is typically 0.6 to 1.1 eV too narrow, and can close.", "With spin–orbit coupling a gap in r²SCAN is usually too narrow, so it needn't be nearer the real one than the gap without."], "caution": "Some of these results are doubtful; see the notes after them.", "values": {"surface_energy_J_per_m2": null, "ionisation_energy_eV": null, "electron_affinity_eV": null}, "structure": {"cell": {"a": 10.184, "b": 10.399, "c": 6.887}, "sites": [["Ag", "8c", 0.099, 0.117, 0], ["Pb", "4a", 0, 0, 0.484], ["Ge", "4b", 0.25, 0.2986, 0.4461], ["S", "4b", 0.25, 0.1172, 0.6148], ["S", "4b", 0.25, 0.4599, 0.6574], ["S", "8c", 0.0692, 0.3025, 0.2628]], "relaxed_in": "r²SCAN", "starting_structure": "a calculated one from the Materials Project", "slab": {"atoms": 64, "thickness_A": 20.4, "surface_cell": {"a": 6.89, "b": 10.4, "gamma": 90.0}}}, "ground_state": {"method": "r²SCAN", "program": "dft", "energy_above_hull_meV_per_atom": 0, "magnetic_order": "none"}, "notes_on_the_results": {"notes": ["More than 3.5 Å below the face, neighbouring atoms move 0.7 Å against each other as the slab relaxes, so it may no longer be a piece of this crystal. So its figures are unreliable, and none is given as a value.", "The cut breaks 5.6 Ag–S (2.51 Å) and 5.6 Pb–S (2.90 to 2.96 Å) bonds per nm², besides 2.8 Ag–Ag (3.16 Å) and 2.8 Pb–S (3.42 Å) contacts, for the two new faces together."], "on_the_method": {"known_error": "None applies, since it gives no value."}}, "run_times": {"this_property": ["The learned potential PET-OMat, first guess at the structure, which DFT may not use (16 atoms): 11 s on 4 vCPUs (AMD EPYC).", "The learned potential PET-OMat, screening and relaxations of candidate slabs, 3 runs (at most 128 atoms): from 82 s (1 face) to 8.9 min (12 faces) on 16 vCPUs (AMD EPYC), summing to 12 min.", "r²SCAN relaxation in a fixed cell (64 atoms, 6 k-points, cell with vacuum, 12 steps): 5.5 min on 4 vCPUs (Intel Xeon 6975P-C).", "r²SCAN relaxation in a fixed cell, 4 runs (cell with vacuum): from 55 s (32 atoms, 6 k-points, 11 steps) to 2.9 min (48 atoms, 24 k-points, 4 steps) on 16 vCPUs (Intel Xeon), summing to 8.2 min.", "r²SCAN single point, 8 runs: from 24 s (32 atoms, 18 k-points) to 8.4 min (96 atoms, 4 k-points, cell with vacuum) on 4 vCPUs, summing to 16 min.", "r²SCAN single point, 9 runs: from 25 s (32 atoms, 15 k-points, cell with vacuum) to 5.7 min (96 atoms, 25 k-points, cell with vacuum) on 16 vCPUs (Intel Xeon), summing to 21 min.", "HSE06 single point with band energies (16 atoms, 32 k-points, bands at 3 k-points): 52 s on 16 vCPUs (AMD EPYC).", "r²SCAN single point with band energies, 2 runs (16 atoms, bands at 1 k-point): 27 s (32 k-points) and 30 s (18 k-points) on 4 vCPUs (Intel Xeon).", "HSE06 single point (32 atoms, 8 k-points, cell with vacuum): 4.1 min on 16 vCPUs (Intel Xeon).", "Together these used 14 vCPU-hours.", "These runs were for 4 cuts of its faces together."]}}